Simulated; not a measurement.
{"formula": "KNaIrF6", "space_group": "P312", "property": "Bader charges", "method": {"name": "r²SCAN, with Bader's analysis of the density", "program": "our DFT code", "known_error": "In our tests on over 100 crystals, our DFT code's and VASP's mean charges of an element differed by 0.01 e in the median, and by about 0.3 e at most, in perchlorates, where our DFT code's match a calculation with all the electrons."}, "notes": ["A Bader charge is not an oxidation state: in a salt it's usually smaller, and in an alloy it also counts how the atoms share the space.", "Our own script averages the atoms' charges, and gives any maximum of the density on a bond between two like atoms of a non-metal or metalloid to those atoms.", "The values leave out spin–orbit coupling.", "The remaining notes are on the crystal's structure and ground state.", "The magnetic orders were compared without spin–orbit coupling, which is strong on Ir, and can change which is lowest.", "r²SCAN can choose the wrong magnetic order, or give one to a crystal that really has none."], "caution": "The crystal's structure or ground state is in some doubt; see the notes after the results.", "structure": {"cell": {"a": 5.664, "c": 5.499}, "sites": [["K", "1a", 0, 0, 0], ["Na", "1d", "1/3", "2/3", 0.5], ["Ir", "1f", "2/3", "1/3", 0.5], ["F", "6l", 0.3858, 0.046, 0.6995]], "relaxed_in": "r²SCAN", "starting_structure": "a calculated one from the Alexandria database"}, "values": {"mean_charges_e": {"K": 0.92, "Na": 0.91, "Ir": 2.16, "F": -0.67}, "mean_basin_volumes_Å3": {"K": 20.4, "Na": 8.3, "Ir": 12.3, "F": 17.0}}, "ground_state": {"method": "r²SCAN", "program": "our DFT code", "energy_above_hull_meV_per_atom": 22, "magnetic_order": "ferromagnetic", "kind_of_order_is_decided_in_this_method": false}, "notes_on_the_results": {"notes": ["The basins leave out 6% of the cell, where the density is under 0.001 electrons per bohr³.", "The remaining notes are on the crystal's structure and ground state.", "The magnetic order is undecided, since the lowest states are too close to rank with confidence.", "The gap depends on the order: in r²SCAN and on the same k-points, another state, with opposed spins and no net moment, has a gap that is 0.09 eV wider.", "Without a U, the gap in r²SCAN of a compound with moments on an open d shell can be several times too narrow.", "Spin–orbit coupling takes the ground state's largest spin moment from 0.53 to 0.31 μB."]}, "run_times": {"this_property": ["Our DFT code, r²SCAN single point with Bader charges (9 atoms, 384 k-points, spin-polarised): 1.9 min on 4 vCPUs (Intel Xeon)."]}}